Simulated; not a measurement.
{"formula": "Mg2IrAl3", "space_group": "P6_3/mmc", "property": "plasma frequency and Fermi velocity", "method": {"name": "r²SCAN", "program": "The DFT code and BoltzTraP2 26.3.1", "known_error": "In our tests on 28 metals, its plasma frequencies missed the measured ones by 13% in the median and were mostly too high, most of all in the magnets Fe and FeSn, at 1.7 and 2.6 times the measured."}, "notes": ["BoltzTraP2 interpolated the bands from 216 irreducible k-points. The sums over the Fermi surface are at 300 K, without spin–orbit coupling. The plasma frequency is Drude's, unscreened. All electrons are taken to have one mean free path λ, which isn't calculated. Correlations that make electrons heavier are left out."], "structure": {"cell": {"a": 5.222, "c": 8.443}, "sites": [["Mg", "4f", "1/3", "2/3", 0.056], ["Ir", "2a", 0, 0, 0], ["Al", "6h", 0.8353, 0.6706, 0.25]], "relaxed_in": "r²SCAN", "starting_structure": "a calculated one from the Alexandria database"}, "values": {"plasma_frequency_eV": 4.55, "rms_fermi_velocity_1e5_m_per_s": 5.69, "resistivity_times_mean_free_path_1e-16_ohm_m2": 14.8, "lowest_plasma_frequency_eV": 4.11, "highest_plasma_frequency_eV": 5.33, "resistivity_times_mean_free_path_along_best_axis_1e-16_ohm_m2": 11.2, "resistivity_times_mean_free_path_along_worst_axis_1e-16_ohm_m2": 17.7}, "ground_state": {"method": "r²SCAN", "program": "dft", "energy_above_hull_meV_per_atom": 12, "magnetic_order": "none"}, "notes_on_the_results": {"notes": ["The plasma frequency is 4.11 eV in the ab plane and 5.33 along c, with a root mean square of 4.55. On their own k-mesh, these sums have 0.41 states per eV and atom at the Fermi level.", "The resistivity times λ is 17.7 × 10⁻¹⁶ Ω m² in the ab plane and 11.2 along c, with a harmonic mean of 14.8."]}, "run_times": {"this_property": ["r²SCAN single point with band energies (12 atoms, 320 k-points, bands at 48 k-points): 12 s on 4 vCPUs (AMD EPYC).", "r²SCAN single point with band energies, 4 runs (12 atoms, 320 k-points): from 7 s (bands at 105 k-points) to 11 s (bands at 320 k-points) on 16 vCPUs (AMD EPYC), summing to 36 s.", "BoltzTraP2, band interpolation and Boltzmann transport, 3 runs (12 atoms, 7 bands): from 7 s (48 irreducible k-points) to 8 s (105 irreducible k-points) on 4 vCPUs (Intel Xeon), summing to 22 s.", "Together these used 12 vCPU-minutes."]}}